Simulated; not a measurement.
{"formula": "CaHBr", "space_group": "P4/nmm", "property": "large polarons", "method": {"name": "r²SCAN+rVV10, by Fröhlich's model and Feynman's solution of it, from the band masses, the Born charges and the vibrations at Γ, with the response to a field in r²SCAN", "program": "dft", "known_error": "In our tests on six simple semiconductors and halides, the electrons' coupling lay within 20% of the value that follows from measurements in five (listed by Devreese, arXiv:cond-mat/0004497) and was half of it in CuCl (whose measured phonon we took from memory), and holes, edges of d or f bands and compounds of Pb, Bi or Po weren't tested."}, "notes": ["Spin–orbit coupling is left out. Where an edge is made of the levels of Br, other than s levels, it can change that carrier's mass severalfold, and the other values change with the mass.", "Masses are in electron masses, at the polar phonons' energy from each band edge, and α is the Fröhlich coupling. The model leaves out short-range forces, which can trap a carrier whatever its α.", "The remaining notes are on the crystal's structure and ground state.", "The gap in r²SCAN+rVV10 is typically 20 to 30% too narrow, by our tests."], "values": {"electron_frohlich_coupling": 2.38, "electron_polaron_binding_meV": 113, "electron_polaron_mass_m_e": 1.2, "hole_frohlich_coupling": 2.77, "hole_polaron_binding_meV": 136, "hole_polaron_mass_m_e": 2.0, "mean_longitudinal_polar_phonon_meV": 46}, "structure": {"origin_choice": 2, "cell": {"a": 3.834, "c": 7.868}, "sites": [["Ca", "2c", 0.25, 0.25, 0.1638], ["H", "2a", 0.75, 0.25, 0], ["Br", "2c", 0.25, 0.25, 0.6699]], "relaxed_in": "r²SCAN+rVV10", "starting_structure": "a measured one from the Crystallography Open Database"}, "ground_state": {"method": "r²SCAN+rVV10", "program": "dft", "energy_above_hull_meV_per_atom": 0, "magnetic_order": "none"}, "notes_on_the_results": {"notes": ["ε∞ is 3.74 and ε₀ is 8.02, and 1/ε∞ − 1/ε₀, as a mean over directions, is 0.143. The longitudinal polar modes that screen most lie between 22 and 136 meV. One mean stands for them only roughly.", "Electrons, at Z: the conductivity mass is 0.71, and α uses ⟨√m⟩² = 0.79. Summed over the polar modes, α is 2.38, and with a mean phonon of 46 meV the length √(ħ/2mω) is 10.3 Å. The polaron is bound by 113 meV, and its mass is 1.2. With the band's anisotropy, the coupling is taken to add to the polaron's mass as α = 2.65 would in a round band. By direction and band, the masses run from about 0.53 to 2.3 or more, so one mass stands for them only roughly. Another valley at M, 0.14 eV further from the gap, is left out.", "Holes, at Z: the conductivity mass is 0.82, and α uses ⟨√m⟩² = 1.1. Summed over the polar modes, α is 2.77, and with a mean phonon of 47 meV the length √(ħ/2mω) is 8.6 Å. The polaron is bound by 136 meV, and its mass is 2.0. With the band's anisotropy, the coupling is taken to add to the polaron's mass as α = 3.94 would in a round band. By direction and band, the masses run from about 0.33 to 2.5 or more, so one mass stands for them only roughly."]}, "run_times": {"this_property": ["r²SCAN+rVV10 finite-difference Γ-point phonons with their ground state (6 atoms, 72 k-points): 17 s on 4 vCPUs (AMD EPYC).", "r²SCAN DFPT permittivity and Born charges with their ground state (6 atoms, 72 k-points, further k-points of its own for the field's response): 12 s on 4 vCPUs (AMD EPYC).", "r²SCAN+rVV10 single point with band energies, 4 runs (6 atoms, 72 k-points): from 3 s (bands at 3 k-points) to 8 s (bands at 49 k-points) on 4 vCPUs (Intel Xeon), summing to 21 s.", "Together these used 3.3 vCPU-minutes."]}}